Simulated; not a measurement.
{"formula": "C4H2KN3O", "space_group": "P2_1/c", "property": "spin–orbit splittings at the band edges", "method": {"name": "r²SCAN with spin–orbit coupling", "program": "dft", "known_error": "In our tests on 11 semiconductors with no atom heavier than tellurium, r²SCAN's split-off energies were typically 5% under the measured ones (in Carrier and Wei, arXiv:cond-mat/0403409), while its gaps are usually too narrow, and its spin splittings have had only one test against measurement (Sakano et al., arXiv:1205.3005)."}, "notes": ["The bands, and so the gap, were made self-consistent with spin–orbit coupling, with no atom moved.", "The crystal has an inversion, which with time reversal keeps every level twofold, so no band's spins are split.", "Coordinates of k are in the reciprocal axes of the conventional cell.", "The remaining notes are on the crystal's structure and ground state.", "The gap in r²SCAN+rVV10 is typically 20 to 30% too narrow, by our tests."], "structure": {"cell": {"a": 8.175, "b": 3.748, "c": 19.017, "beta": 94.06}, "sites": [["K", "4e", 0.153, 0.1825, 0.0962], ["C", "4e", 0.167, 0.229, 0.325], ["C", "4e", 0.2432, 0.5616, 0.9365], ["C", "4e", 0.2938, 0.0992, 0.3757], ["C", "4e", 0.4592, 0.1428, 0.3656], ["O", "4e", 0.0183, 0.1936, 0.3365], ["N", "4e", 0.1932, 0.6939, 0.9861], ["N", "4e", 0.2111, 0.117, 0.7655], ["N", "4e", 0.4038, 0.6873, 0.1459], ["H", "4e", 0.124, -0.0146, 0.7342], ["H", "4e", 0.3293, 0.0621, 0.758]], "relaxed_in": "r²SCAN+rVV10", "starting_structure": "a measured one from the Crystallography Open Database"}, "values": {"r²SCAN_gap_without_the_coupling_eV": 4.15, "r²SCAN_gap_with_the_coupling_eV": 4.15, "valence_top_at": "near k = (0.17, 0.17, 0.42)", "conduction_bottom_at": "zone-boundary point k = (0.5, 0.5, 0)", "valence_spin_splitting_meV": 0, "valence_spin_splitting_coefficient_α_eV_Å": 0, "conduction_spin_splitting_meV": 0, "conduction_spin_splitting_coefficient_α_eV_Å": 0}, "ground_state": {"method": "r²SCAN+rVV10", "program": "dft", "energy_above_hull_meV_per_atom": 193, "magnetic_order": "none"}, "notes_on_the_results": {"notes": ["Without the coupling, neither edge is a threefold level that lies clear of the other bands, so no split-off energy is given."]}, "run_times": {"this_property": ["r²SCAN single point (44 atoms, 16 k-points): 25 s on 4 vCPUs (AMD EPYC).", "r²SCAN single point (44 atoms, 72 k-points): 18 s on 16 vCPUs (AMD EPYC).", "r²SCAN single point with band energies, 2 runs (44 atoms, 16 k-points): 18 s (bands at 71 k-points) and 24 s (bands at 68 k-points) on 16 vCPUs (AMD EPYC).", "r²SCAN+SOC single point with band energies (44 atoms, 16 k-points, with a search for the band edges over many further k-points): 25 s on 16 vCPUs (AMD EPYC).", "Together these used 24 vCPU-minutes."]}}